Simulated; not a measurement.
{"formula": "MgFe2I8", "space_group": "C2/m", "property": "effective masses", "method": {"name": "r²SCAN+U+rVV10 without spin–orbit coupling or phonons, as the bare bands' conductivity masses, averaged over each edge's carriers at 300 K", "program": "The DFT code and BoltzTraP2 26.3.1"}, "notes": ["A carrier's mass is the harmonic mean over directions.", "The distance to the next band is the least at one k-point, among the states within 0.1 eV of the edge.", "Spin–orbit coupling on its heavy atoms can change the masses markedly.", "The moments are held in their order, which a real crystal may have lost at 300 K. Another order, even of nearly the same energy, can halve or double a heavy mass.", "These masses can depend strongly on the U, and with the same U two codes differed by a quarter in one of our tests. Real carriers in such a crystal may hop as small polarons, which are left out.", "The remaining notes are on the crystal's structure and ground state.", "In our tests on five chlorides and bromides, the gap in r²SCAN with a U was up to 1.5 eV too narrow.", "With spin–orbit coupling a gap in r²SCAN+U+rVV10 is usually too narrow, so it needn't be nearer the real one than the gap without.", "r²SCAN+U+rVV10 can choose the wrong magnetic order, or give one to a crystal that really has none."], "caution": "Some of these results are doubtful; see the notes after them.", "structure": {"cell": {"a": 14.501, "b": 8.532, "c": 6.843, "beta": 92.29}, "sites": [["Mg", "2a", 0, 0, 0], ["Fe", "4i", 0.1732, 0, 0.6233], ["I", "4i", 0.1728, 0, 0.2477], ["I", "4i", 0.3389, 0, 0.7412], ["I", "8j", 0.0835, 0.2371, 0.7585]], "relaxed_in": "r²SCAN+U+rVV10 (U = 2.5 eV on Fe)", "starting_structure": "a calculated one from the Alexandria database"}, "values": {"electron_mass_mₑ": 4.7, "electron_masses_by_direction_mₑ": {"along b": 2.2, "at 26° from [10−1]": 10, "at 13° from [101]": 11}, "electron_density_of_states_mass_mₑ": 4.1, "effective_density_of_conduction_states_at_300_K_per_cm3": 2.1e+20, "distance_to_the_next_conduction_band_of_its_spin_eV": 0.03, "hole_mass_mₑ": 2.9, "hole_masses_by_direction_mₑ": {"along b": 1.4, "at 5° from the normal to the ab plane": 3.7, "at 5° from a": 17}, "hole_density_of_states_mass_mₑ": 4.2, "effective_density_of_valence_states_at_300_K_per_cm3": 2.2e+20, "distance_to_the_next_valence_band_of_its_spin_eV": 0.0}, "ground_state": {"method": "r²SCAN+U+rVV10", "program": "dft", "energy_above_hull_meV_per_atom": 84, "magnetic_order": "antiferromagnetic"}, "notes_on_the_results": {"notes": ["HSE06 puts a band edge in another valley, so the masses may differ from these.", "The magnetic cell is twice as large as the crystal's primitive cell. That folds the bands, so the next band can be the same one, brought from another wavevector.", "The remaining notes are on the crystal's structure and ground state.", "The crystal's relaxation moved far from the starting structure.", "The ground state's band edges weren't searched for again with spin–orbit coupling, so its gap with that may be too wide."], "on_the_method": {"known_error": "We have no test on magnets or on bands as narrow as its electrons', whose masses depend strongly on the functional and the U, and whose real carriers often hop as small polarons."}}, "run_times": {"this_property": ["r²SCAN+U+rVV10 single point with band energies, 5 runs (22 atoms, 48 k-points, spin-polarised): from 53 s (bands at 26 k-points) to 5.0 min (bands at 320 k-points) on 16 vCPUs (AMD EPYC), summing to 17 min.", "BoltzTraP2, band interpolation and Boltzmann transport (22 atoms, 38 bands, 429 irreducible k-points): 6 s on 4 vCPUs (AMD EPYC).", "Together these used 4.6 vCPU-hours."]}}